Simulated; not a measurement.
{"material": "amorphous Ge₄₉Se₂₉Te₁₇S₅", "family": "selector and phase-change alloys", "design": {"base": "Ge", "second": "S", "second_percent": 5, "third": "Te", "third_percent": 17, "fourth": "Se", "fourth_percent": 29}, "nominal_atomic_percent": {"Ge": 49.0, "S": 5.0, "Se": 29.0, "Te": 17.0}, "method": "One cell of this glass, which learned potentials quenched from the melt and DFT then relaxed. One cell's values scatter about the glass's. The melts were cooled under a load, which was chosen to bring six trial glasses near their measured densities. So fast a quench leaves more disorder than a real glass has, and the composition may really crystallise or unmix. VASP then calculated the cells in r²SCAN+rVV10 at one k-point, without spin. A cell counts as relaxed if no force is over 0.15 eV/Å. A learned potential proposes how the ions follow a strain or a field, and directions in which it slides are pinned. That can leave one cell's modulus a fifth too high. The moduli are Voigt's averages, an upper bound. Neighbours are counted within 0.4 Å of the sum of their covalent radii but not across four-membered rings, and their means are over the atoms. The mean bond length averages each kind of bond's median. The formation energy is from the elements' crystals and molecules, whose runs had their own cutoff and k-meshes, with no correction. The electrons' responses are plain r²SCAN's. The spectrum is of independent electrons on a finer mesh, with the empty bands raised by HSE06's shift. Tauc's line is fitted where α is 100,000 to 400,000 per cm. The index is at 1550 nm, from that spectrum alone. The index leaves out the defects' absorption, below the Tauc gap or under 0.25 eV in r²SCAN. A nearly gapless cell's index can be a fifth from the others'.", "check_against_measurements": {"summary": "Against measurements on chalcogenide films and glasses, this method's mean error, and its root-mean-square error in a change, were: density 3% low and 4% (32 cases, and 1 with no value); Young's modulus 14% low and 20% (32 cases); index 7% high and 11% (18 cases); dielectric constant κ 4% high and 24% (8 cases, and 2 with no value); Tauc gap 22% low and 29% (27 cases). Over amorphous materials of all sorts, they were 1% high and 2% for 50 bond lengths, and 1% high and 13% for 53 coordination numbers. Between like materials the Tauc gap did no better than predicting no change. There were too few cases to judge dielectric constant κ. No formation energy or thermal conductivity was compared.", "properties": {"density": {"bar": "met", "least_change_taken_as_resolved": "10%"}, "Young's modulus": {"bar": "missed, with an error in a change of 20%, against a bar of 13% and 44% for predicting no change", "least_change_taken_as_resolved": "22%"}, "refractive index": {"bar": "missed, with an error in a change of 11%, against a bar of 3.5% and 22% for predicting no change", "least_change_taken_as_resolved": "13%"}, "mean bond length": {"bar": "missed, with an error in a change of 2.7% among films, against a bar of 2% and 22% for predicting no change", "least_change_taken_as_resolved": "4%"}, "mean coordination number": {"bar": "missed, with an error in a change of 13% (15% among films), against a bar of 10% and 69% for predicting no change", "least_change_taken_as_resolved": "17%"}}, "failed": {"Tauc gap, between like materials": "an error in a change of 29%, against a bar of 9% and 24% for predicting no change"}}, "atoms_in_the_cell": {"Ge": 49, "S": 5, "Se": 29, "Te": 17}, "density_g_per_cm3": 4.97, "youngs_modulus_gpa": 30.226, "mean_coordination": 2.94, "mean_bond_length_angstrom": 2.545, "formation_energy_ev_per_atom": -0.067, "static_dielectric_constant": 23.587, "refractive_index": 4.209, "tauc_gap_ev": 0.546, "bulk_modulus_gpa": 24.165, "shear_modulus_gpa": 11.702, "electronic_dielectric_constant": 13.403, "hse06_gap_between_levels_at_gamma_ev": 0.792, "failures": [], "structure_from_the_learned_potential": {"cubic_cell_side_angstrom": 13.96, "positions_angstrom": {"Ge": [[2.187, 2.471, 7.292], [11.316, 5.149, 5.689], [1.751, 7.589, 2.296], [8.094, 3.778, 7.827], [11.045, 12.371, 0.691], [13.273, 11.584, 1.579], [7.464, 9.383, 1.126], [5.828, 2.621, 8.256], [3.394, 0.529, 10.461], [4.645, 11.74, 0.455], [12.735, 9.785, 13.881], [6.657, 11.184, 11.534], [9.971, 7.196, 2.508], [8.138, 2.35, 4.757], [6.954, 10.115, 9.066], [13.849, 2.312, 6.112], [3.122, 12.802, 2.32], [6.287, 1.666, 12.02], [10.924, 10.791, 3.706], [3.401, 4.793, 11.904], [9.092, 8.196, 6.342], [10.31, 13.574, 12.588], [7.312, 13.033, 2.839], [0.342, 5.742, 12.695], [11.749, 4.958, 9.604], [2.887, 5.499, 1.665], [4.286, 5.766, 4.846], [7.791, 12.188, 5.429], [1.738, 12.884, 6.606], [2.687, 7.76, 4.618], [12.853, 7.327, 0.087], [12.927, 4.339, 2.388], [4.837, 1.233, 4.461], [9.719, 12.347, 7.085], [6.533, 7.241, 4.594], [8.852, 1.698, 12.512], [8.43, 5.047, 11.3], [10.163, 2.254, 7.635], [0.788, 1.223, 3.819], [13.856, 12.591, 11.855], [1.072, 7.52, 10.954], [11.453, 4.299, 0.137], [1.572, 12.729, 10.022], [4.652, 9.662, 6.797], [13.005, 8.5, 7.643], [0.724, 1.278, 0.285], [4.344, 8.293, 12.926], [10.041, 9.637, 11.881], [2.4, 10.568, 7.218]], "S": [[4.807, 12.901, 3.889], [9.363, 2.925, 10.717], [12.179, 2.964, 8.408], [10.4, 10.159, 0.252], [3.422, 4.23, 3.438]], "Se": [[3.444, 6.974, 10.651], [12.705, 4.052, 11.96], [12.967, 1.428, 2.163], [10.463, 4.888, 3.297], [3.545, 0.451, 6.945], [0.147, 13.516, 8.278], [9.52, 2.903, 0.483], [9.736, 0.135, 8.738], [0.987, 12.635, 0.05], [2.282, 2.559, 9.701], [7.43, 6.931, 2.222], [13.335, 7.133, 2.469], [1.944, 10.367, 9.502], [9.481, 11.929, 11.09], [5.014, 9.495, 1.36], [12.386, 0.49, 11.703], [0.97, 9.132, 5.918], [6.775, 0.999, 6.189], [10.033, 13.031, 2.739], [12.949, 10.415, 11.556], [2.644, 1.307, 2.09], [4.587, 9.322, 4.429], [8.664, 5.819, 8.916], [1.186, 4.251, 0.53], [8.627, 9.966, 4.546], [10.496, 6.58, 13.925], [6.049, 11.609, 7.217], [11.572, 7.738, 5.718], [7.83, 4.581, 5.547]], "Te": [[11.981, 11.816, 5.975], [6.01, 0.108, 9.88], [4.912, 5.588, 0.098], [3.806, 1.205, 12.975], [7.401, 8.635, 12.351], [7.005, 1.782, 2.503], [3.886, 4.601, 7.168], [7.116, 12.601, 0.093], [0.854, 12.491, 4.182], [9.568, 9.967, 8.412], [0.166, 6.156, 8.666], [10.616, 1.647, 5.125], [0.021, 4.77, 5.137], [5.954, 7.818, 8.075], [3.916, 11.076, 11.989], [5.87, 4.041, 10.796], [1.811, 8.865, 0.057]]}}, "structure_relaxed_by_dft": {"cubic_cell_side_angstrom": 13.98, "positions_angstrom": {"Ge": [[2.128, 2.374, 7.425], [11.547, 5.324, 5.842], [1.804, 7.627, 2.302], [8.154, 3.809, 7.86], [11.109, 12.504, 0.64], [13.313, 11.715, 1.57], [7.519, 9.354, 1.247], [5.838, 2.698, 8.247], [3.515, 0.414, 10.405], [4.77, 11.757, 0.379], [12.731, 9.867, 0.005], [6.812, 11.115, 11.536], [9.966, 7.144, 2.818], [7.981, 2.516, 4.652], [7.005, 9.941, 9.212], [13.8, 2.233, 6.165], [3.104, 12.689, 2.162], [6.438, 1.706, 11.808], [11.049, 10.971, 3.717], [3.578, 4.51, 12.172], [9.129, 8.215, 6.233], [10.341, 13.558, 12.52], [7.165, 13.502, 2.918], [0.0, 5.931, 12.668], [11.719, 4.978, 8.613], [2.819, 5.505, 1.627], [4.132, 5.631, 4.767], [7.622, 12.098, 5.423], [1.698, 12.886, 6.659], [2.674, 7.758, 4.655], [12.764, 7.425, 0.273], [13.008, 4.306, 2.402], [4.611, 1.327, 4.381], [9.56, 12.357, 7.081], [6.478, 7.048, 4.733], [8.901, 1.644, 12.442], [8.729, 5.001, 11.345], [10.128, 2.126, 7.536], [0.977, 1.328, 3.799], [13.867, 12.631, 11.853], [1.009, 7.511, 10.959], [11.335, 4.308, 0.238], [1.575, 12.741, 10.036], [4.618, 9.554, 6.892], [13.191, 8.565, 7.687], [0.691, 1.404, 0.243], [4.331, 8.233, 12.995], [10.118, 9.529, 11.998], [2.398, 10.565, 7.224]], "S": [[4.853, 12.999, 3.714], [9.546, 2.856, 10.68], [12.283, 2.706, 8.244], [10.434, 10.279, 0.289], [3.083, 4.136, 3.421]], "Se": [[3.336, 6.761, 10.908], [12.233, 4.427, 11.94], [13.043, 1.534, 2.204], [10.654, 4.758, 3.483], [3.54, 0.368, 7.04], [0.113, 13.578, 8.334], [9.386, 2.87, 0.439], [9.629, 0.118, 8.786], [0.982, 12.766, 13.973], [2.38, 2.494, 9.837], [7.453, 6.808, 2.43], [13.405, 7.308, 2.612], [1.847, 10.371, 9.508], [9.66, 11.803, 11.07], [5.077, 9.518, 1.422], [12.398, 0.503, 11.582], [0.919, 9.212, 5.794], [6.585, 1.146, 6.056], [10.073, 13.079, 2.688], [13.079, 10.406, 11.647], [2.698, 1.23, 1.9], [4.627, 9.254, 4.51], [8.74, 5.871, 8.97], [1.297, 4.37, 0.134], [8.733, 10.035, 4.459], [10.412, 6.696, 0.317], [6.002, 11.453, 7.394], [11.651, 7.817, 5.757], [7.933, 4.729, 5.598]], "Te": [[11.918, 12.095, 6.018], [6.126, 0.103, 9.707], [5.023, 5.52, 0.305], [4.151, 1.051, 12.93], [7.499, 8.592, 12.412], [6.596, 2.272, 2.456], [3.773, 4.586, 7.154], [7.311, 12.558, 0.372], [0.85, 12.616, 4.249], [9.566, 9.889, 8.355], [0.307, 6.188, 8.561], [10.349, 1.385, 5.028], [0.075, 4.736, 5.199], [5.861, 7.711, 8.243], [4.077, 10.967, 11.92], [6.073, 4.167, 10.854], [1.85, 8.917, 0.077]]}}, "run_times": ["melt and quench on a learned NEP in LAMMPS, and an anneal on PET-MAD-S 1.6, 6 runs (100 atoms): 1,076 to 2,203 s each on 4 vCPUs (AMD EPYC).", "r²SCAN+rVV10 relaxation in VASP, 6 runs (100 atoms): 280 to 1,771 s each on 16 vCPUs (AMD EPYC, Intel Xeon).", "r²SCAN response to a field in VASP, with no result, 2 runs: 105 to 7,357 s each on 16 vCPUs (AMD EPYC).", "r²SCAN+rVV10 elastic constants in VASP, 6 runs (100 atoms): 533 to 978 s each on 16 vCPUs (AMD EPYC, Intel Xeon).", "HSE06 levels in VASP, 4 runs (100 atoms): 182 to 233 s each on 16 vCPUs (AMD EPYC, Intel Xeon).", "r²SCAN optical spectrum in VASP, 4 runs (100 atoms): 315 to 833 s each on 16 vCPUs (AMD EPYC, Intel Xeon).", "r²SCAN response to a field in VASP, 2 runs (100 atoms): 2,011 to 2,682 s each on 16 vCPUs (AMD EPYC).", "r²SCAN+rVV10 force constants in VASP, 2 runs (100 atoms): 582 to 857 s each on 16 vCPUs (AMD EPYC, Intel Xeon)."]}